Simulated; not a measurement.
{"formula": "Mg15Fe", "space_group": "P-6m2", "property": "altermagnetism and spin splitting", "method": {"name": "r²SCAN", "program": "dft", "known_error": "Its classing of a given order agreed with a second analysis for all 137 antiferromagnets in our tests, so it is as sure as the calculated order and structure."}, "notes": ["The remaining notes are on the crystal's structure and ground state.", "r²SCAN puts the magnetic metals Cr, Fe and Co too low in energy beside many of their compounds, so one that has been made can seem unstable, most of all where that element is among its competing phases.", "r²SCAN can give a metal moments that are too large, or that the real one lacks, and can choose the wrong order."], "values": {"is_altermagnet": false, "largest_spin_moment_within_a_sphere_μB": 3.2}, "structure": {"cell": {"a": 6.284, "c": 10.111}, "sites": [["Mg", "1a", 0, 0, 0], ["Mg", "2h", "1/3", "2/3", 0.2472], ["Mg", "3j", 0.5012, 0.4988, 0], ["Mg", "3k", 0.4987, 0.5013, 0.5], ["Mg", "6n", 0.8371, 0.1629, 0.2577], ["Fe", "1b", 0, 0, 0.5]], "relaxed_in": "r²SCAN", "starting_structure": "a calculated one from the Alexandria database"}, "ground_state": {"method": "r²SCAN", "program": "dft", "energy_above_hull_meV_per_atom": 75, "magnetic_order": "antiferromagnetic"}, "notes_on_the_results": {"notes": ["In the calculated order, spins are parallel out to 6.28 Å, and opposed in all of the Fe–Fe pairs at 10.11 Å and in none at 10.88 Å. The real crystal's pattern can be another.", "It isn't an altermagnet, since a translation takes one spin's atoms to the other's, which makes the two spins' bands the same at every k-point. None of the orders that were searched is one."]}}